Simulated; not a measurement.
{"formula": "Mo5Ge3", "space_group": "P6_3/mcm", "property": "relaxed structure and ground state", "method": {"name": "r²SCAN", "program": "dft", "in_general": "The crystal is relaxed with density functional theory in a plane-wave PAW code, using r²SCAN, a meta-GGA functional, with spin. DFT starts from a learned potential's guess (PET-MAD or PET-OMat) where that lies near the starting structure, and from the starting structure too where the guess goes far. A few collinear magnetic orders are tried wherever a moment survives, and the relaxation keeps the starting symmetry unless such an order lowers it. All this is at 0 K, for perfectly ordered crystals, without zero-point energy, spin–orbit coupling, a Hubbard U or long-range dispersion forces."}, "values": {"volume_Å3_per_atom": 15.22, "density_g_per_cm3": 9.52, "formation_energy_eV_per_atom": 0.006, "cohesive_energy_eV_per_atom": 4.97, "band_gap_eV": 0.0, "magnetic_order": "ferromagnetic", "net_spin_moment_μB_per_formula_unit": 0.83, "largest_atomic_spin_moment_μB": 0.18}, "structure": {"cell": {"a": 7.419, "c": 5.108}, "sites": [["Mo", "4d", "1/3", "2/3", 0], ["Mo", "6g", 0.2321, 0, 0.25], ["Ge", "6g", 0.6061, 0, 0.25]], "relaxed_in": "r²SCAN", "starting_structure": "a calculated one from the Materials Project", "before_relaxation": {"space_group": "P6_3/mcm", "cell": {"a": 7.478, "c": 5.129}, "sites": [["Mo", "4d", "1/3", "2/3", 0], ["Mo", "6g", 0.2328, 0, 0.25], ["Ge", "6g", 0.6074, 0, 0.25]]}}, "notes_on_the_results": {"notes": ["Relaxed Mo₅Ge₃: space group P6_3/mcm, 16 atoms in the primitive cell, 15.22 Å³ per atom, 9.52 g/cm³", "Neighbours: Mo1 has 8 Mo (2 at 2.55 and 6 at 3.19 Å) and 6 Ge at 2.61 Å. Mo2 has 5 Ge (2 at 2.54, 1 at 2.77 and 2 at 2.82 Å) and 10 Mo (2 at 2.98, 4 at 3.08 and 4 at 3.19 Å). Ge has 9 Mo at 2.54 to 2.82 Å and 2 Ge at 3.00 Å.", "Formation energy: 0.006 eV per atom, from bcc Mo (space group Im-3m) and Ge (space group Fd-3m).", "Magnetism: undecided, since the lowest states are too close to rank with confidence. One has opposed spins and no net moment, and the results here are for another, which is ferromagnetic, with a net moment of 0.83 μB per formula unit (μ₀M = 0.080 T). The moments within atomic spheres, whose radii are about 0.4 of each atom's shortest bond and so grow with it, are Mo1 0.07, Mo2 0.18 μB. DFT often gives a metal weak moments that the real one lacks, so these may not be real.", "No state is clearly lower than this one, of those found from 11 collinear starts. On the structure relaxed from parallel spins, rougher runs with fewer k-points give the states these energies in meV per magnetic atom, by the share of Mo2–Mo2 pairs that are opposed: 2/3 at 4.73 Å (0.2 μB on only 1/3 of the Mo), −0.3; parallel, 0; no moments, +2.3. With the full k-points, and relaxed only where that promised a gain, the best other state lies 0.2 meV per magnetic atom lower. That is within these runs' error, and here parallel spins are shown. The atoms that count as magnetic here are 3/5 of the Mo.", "Band gap (r²SCAN): none, so it is a metal. The density of states at the Fermi level, averaged over about 0.1 eV, is 0.88 per eV per atom. Its spin polarisation is 28%, in favour of the majority spin."]}, "run_times": {"this_calculation": ["The learned potential PET-MAD, first guess at the structure, which DFT may not use (16 atoms): 16 s on 4 vCPUs (Intel Xeon).", "r²SCAN single point, 7 runs (16 atoms): from 8 s (175 k-points, light settings) to 1.8 min (175 k-points, spin-polarised, light settings) on 4 vCPUs, summing to 3.4 min.", "r²SCAN single point, 11 runs (spin-polarised): from 11 s (16 atoms, 175 k-points, light settings) to 83 s (32 atoms, 240 k-points) on 16 vCPUs, summing to 6.0 min.", "r²SCAN relaxation, 2 runs (16 atoms, spin-polarised, 4 steps): 19 s (200 k-points) and 33 s (480 k-points) on 16 vCPUs (Intel Xeon).", "r²SCAN single point with band energies (16 atoms, 480 k-points, bands at 104 k-points, spin-polarised): 42 s on 16 vCPUs (Intel Xeon).", "Together these used 2.2 vCPU-hours."]}}